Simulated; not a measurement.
{"step": "TiF2* + H* → TiF* + HF*", "face": "TiN(100)", "about": "Part of a network of reactions for the thermal atomic layer deposition of TiN on itself. The slab was cut from the crystal at rev-vdW-DF2's lattice (a = 4.230 Å), and is 6.4 Å thick, with its lowest 50% of atoms held and N and Ti outermost. In rev-vdW-DF2 it had the lowest surface energy of 6 endings with the film's own formula, of 6 low-index faces that aren't polar, each in its smallest cell. In rev-vdW-DF2's tests of this slab with Cl, CO and an adatom, a finer k-mesh than the energies' moved an energy of adsorption by up to 0.03 eV (1.4%), a wider cell (where the site was the same) by 0.010 eV (0.5%), and more held layers by 0.12 eV (6.2%), where the percentages are of those energies' mean size. Its low work function can bring the program's warning of density in the vacuum, but 7.5 Å more vacuum moved the energies of NH₃, NH₂ and Br by under 0.001 eV (0.1% of their binding). Vibrations are taken on a rigid slab, so by the reduced mass the stretch of a bond to one of its N, other than H's, can be a quarter or more too low.", "method": "Plane-wave PAW DFT in our DFT code. rev-vdW-DF2 made the structures and vibrations, from starts that learned potentials proposed, and r²SCAN+rVV10, optB88-vdW and RPBE are single points on those structures. optB88-vdW is close kin to rev-vdW-DF2, so their agreement shows little, and RPBE has no dispersion, so it binds large fragments too weakly. A star marks what is adsorbed. Each fragment is alone in its cell on a clean face, where a film that grows is crowded and rough. Energies are electronic, with no zero-point energy unless they say so. The slab is Ti48N48, with its lowest 48 atoms held, in a cell of 1.07 nm² by 22.5 Å, with a dipole correction. Its k-mesh is 2×2 shifted for structures and 3×3 for energies, which are extrapolated from a Gaussian smearing of 0.2 eV. Each energy had a search for lower electronic states. rev-vdW-DF2's also tested for a magnet, and the other methods have spin only where it found one. Wavenumbers are with the slab held still, so by the reduced mass the stretch of a bond to one of its atoms is too low, by up to about half where that atom is much the lighter. Reactants and products are each at their lowest found, and apart, from runs that aren't among those timed here. Atoms count as bonded within 1.22 times the sum of their covalent radii plus 0.1 Å, and hollows of different stacking aren't told apart.", "search": "The learned potential PET-MAD began 18 scans and 40 guesses with the bonds half made, and refined the lowest, which it also tried at 24 other places. Another learned potential climbed from 32 copies of the lowest tops. DFT tried 4 of the lowest paths, and a lower one may exist. Moves between sites and conformers are taken to be faster than the step. One calculator jumped between all these structures, which is the likely cause of any warning on its trajectory's energy.", "known_errors": ["Against 15 barriers of small molecules on Ru, Rh, Ir and NiAl, derived from measurements (three are those of functionals that match molecular beams, one of them RPBE), the mean absolute error was 0.41 eV (46% of the mean size) in rev-vdW-DF2, 0.50 (55%) in r²SCAN+rVV10, 0.35 (39%) in optB88-vdW and 0.16 (18%) in RPBE. On average rev-vdW-DF2 put the 7 from the gas 0.56 eV (77%) too low, the 5 splittings on the surface 0.29 eV (31%) too low and the 3 recombinations 0.28 eV (22%) too high. In rev-vdW-DF2, 29 differences between them of over 0.2 eV (0.87 on average) were 58% off, and 86% had the right sign. So rev-vdW-DF2 missed our pass mark (0.2 eV and 25%, with differences under 50% off and 85% right in sign). RPBE met it. Trends between faces are barely tested. No measured case had a halogen, a precursor or a large ligand, or was on Mo or a silicide.", "In all 26 whole reactions that were checked against tabulated enthalpies (of metal halides, carbonyls and RuO₄), all four methods put the way from the gaseous precursor to the film too far uphill, by a mean 1.6 to 1.9 eV a molecule (47% to 57% of the mean size). Their spread doesn't show this error, and how it's shared among the steps is unknown.", "A random 162 steps were searched again on PET-MAD alone, about three times as hard and from another seed. In rev-vdW-DF2 its top was over 0.1 eV lower (about 14% of a typical barrier) in 24, and that much higher in 11. Only 10 of the lower ones were converged saddles that lead to the products, and those were at most 0.5 eV lower.", "As a test of the program alone, VASP made r²SCAN+rVV10 single points on the same structures for 1099 steps of smaller fragments without spin. Its barriers differed from our DFT code's by a mean 0.004 eV (0.6% of their mean size), and by at most 0.03."], "outcome": "The top is a saddle that was converged on DFT's forces, with a negative curvature along its mode. DFT relaxations from its two sides gave the structures before and after it. Those could stop at 0.05 eV/Å, so either may be a shelf and no true minimum.", "top_above_the_reactants_eV": {"rev-vdW-DF2": 2.44, "r²SCAN+rVV10": 2.84, "optB88-vdW": 2.61, "RPBE": 2.25, "range": "0.59 eV, 23% of their mean size (0.40 eV without RPBE)"}, "rates": {"about": "By transition-state theory, at kT/h over the highest in free energy of the top and the two sides, with no tunnelling, diffusion or count of equivalent paths. Where two fragments meet, a constant is per site, and is to be multiplied by both coverages. The adsorbate's atoms vibrate harmonically on a rigid slab, with imaginary modes and those under 50 cm⁻¹ raised to that, which understates the entropy of what is loosely bound.", "°C": [200, 300, 400], "forward": {"rev-vdW-DF2_zero_point_change_to_the_top_eV": 0.06, "rev-vdW-DF2_prefactor_over_the_top_at_300_°C_per_s": "2.3e+13", "log10_rate_constant_per_s": {"rev-vdW-DF2": [-13.3, -8.6, -5.4], "r²SCAN+rVV10": [-17.5, -12.1, -8.3], "optB88-vdW": [-15.1, -10.1, -6.6], "RPBE": [-11.3, -7.0, -4.0], "range": [6.2, 5.1, 4.3], "range_without_RPBE": [4.2, 3.5, 2.9]}}}, "in_rev-vdW-DF2": {"apart": {"TiF2*": "Ti to 1 N and 4 Ti; F to 1 Ti (×2)", "H*": "H to 1 Ti", "TiF*": "Ti to 2 N and 2 Ti"}, "along_the_path": {"before": {"eV_against_the_top_on_the_structures_mesh": -1.98, "parting_Ti1–F3_Å": 1.91, "forming_F3–H4_Å": 2.5, "bonded": "Ti to 1 N and 4 Ti; F to 1 Ti (×2); H to 1 N"}, "top": {"eV_against_the_top_on_the_structures_mesh": 0.0, "parting_Ti1–F3_Å": 2.68, "forming_F3–H4_Å": 1.02, "bonded": "Ti to 2 N and 2 Ti"}, "after": {"eV_against_the_top_on_the_structures_mesh": -0.04, "parting_Ti1–F3_Å": 3.22, "forming_F3–H4_Å": 1.02, "bonded": "Ti to 2 N and 2 Ti; F to 1 Ti"}}, "at_the_top": {"bonds_to_the_slab_Å": {"Ti1–N(s)": [2.08, 2.13], "Ti1–Ti(s)": [2.48, 2.54]}, "own_bonds_Å": {"Ti1–F2": 1.82, "F3–H4": 1.02}, "bader_charge_e": 0.53, "bader_charges_e": {"Ti1": 1.36, "F2": -0.7, "F3": -0.77, "H4": 0.64}, "work_function_eV": {"clean": 3.17, "with_it": 4.26}, "d_band_centre_of_the_bonded_atoms_when_clean_eV": 0.79, "largest_move_of_a_slab_atom_Å": 0.22, "wavenumbers_cm-1": "55i 58 72 119 154 171 231 252 652 868 917 2308", "structure_Å": "Ti1 0.00 0.00 1.68; F2 0.54 -0.31 3.39; F3 -0.66 2.53 2.29; H4 -0.05 2.87 1.55; Ti(s) -0.97 -1.48 -0.14; Ti(s) 0.96 1.32 -0.19; N(s) -1.21 0.72 0.09; N(s) 1.14 -0.84 0.16"}}, "notes": ["HF* has no energy, as it relaxed to F* + H*."], "doubts": ["Some of these results are doubtful; see the notes after them."], "notes_on_the_results": {"doubts": ["No minimum was found for HF on this face, so the barrier leaves out the products. With HF as a gas they lie 2.89 eV above the reactants in rev-vdW-DF2, and 0.45 eV above this top, so freeing it takes at least that much more."]}, "run_times": ["a search for a fragment's poses with the learned potential PET-MAD (99 atoms): 369 s on 16 vCPUs (AMD EPYC).", "a search for a step's saddles with the learned potential PET-MAD (100 atoms): 1,429 s on 16 vCPUs (Intel Xeon).", "rev-vdW-DF2 search for a saddle and its ends in our DFT code, with the learned potential PET-MAD choosing the steps, 2 runs (100 atoms): 2,116 to 2,269 s each on 16 vCPUs (Intel Xeon).", "rev-vdW-DF2 relaxation of a slab in our DFT code (96 atoms): 72 s on 16 vCPUs (Intel Xeon).", "rev-vdW-DF2 single point on a slab in our DFT code, with a search for lower electronic states, 3 runs (96 to 100 atoms): 50 to 357 s each on 16 vCPUs (AMD EPYC, Intel Xeon).", "r²SCAN+rVV10 single point on a slab in our DFT code, with a search for lower electronic states, 2 runs (96 to 100 atoms): 131 to 310 s each on 16 vCPUs (AMD EPYC, Intel Xeon).", "optB88-vdW single point on a slab in our DFT code, with a search for lower electronic states, 2 runs (96 to 100 atoms): 105 to 120 s each on 16 vCPUs (Intel Xeon).", "RPBE single point on a slab in our DFT code, with a search for lower electronic states, 2 runs (96 to 100 atoms): 36 to 47 s each on 16 vCPUs (AMD EPYC, Intel Xeon).", "searches for saddles and their ends with a learned potential, and not DFT (100 atoms): 25 s on one shared H100.", "rev-vdW-DF2 force constants of an adsorbate by finite differences in our DFT code (100 atoms): 267 s on 16 vCPUs (AMD EPYC)."]}